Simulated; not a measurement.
{"formula": "MnSbSe2I", "space_group": "C2/m", "property": "refractive index and optical absorption", "method": {"name": "r²SCAN+rVV10 by independent particles, moved to HSE06's gap, without excitons, local fields, phonons or spin–orbit coupling", "program": "dft", "known_error": "We have no test on magnets, and in our tests on 54 other crystals with direct gaps over 1.2 eV, it missed the refractive index measured below the gap by 3% on average."}, "notes": ["Spin–orbit coupling, which is left out, narrows the band gap by an estimated 0.10 eV, and may move the onsets by as much.", "The onsets share the error of HSE06's gap. We have no test on such magnets, and in our tests on 44 magnetic insulators of 3d metals HSE06 missed the measured gap by 0.7 eV on average.", "The remaining notes are on the crystal's structure and ground state.", "Without a U, the gap in r²SCAN+rVV10 of a compound with moments on an open d shell can be several times too narrow.", "With spin–orbit coupling a gap in r²SCAN+rVV10 is usually too narrow, so it needn't be nearer the real one than the gap without.", "r²SCAN+rVV10 can choose the wrong magnetic order, or give one to a crystal that really has none."], "caution": "Some of these results are doubtful; see the notes after them.", "values": {"refractive_index_at_long_wavelengths": 3.11, "electronic_permittivity": 9.65, "refractive_index_at_589_nm": 3.71, "refractive_index_at_589_nm_by_polarisation": {"at 27° from c": 3.23, "at 8° from b": 3.88, "at 30° from a": 3.98}, "birefringence_at_long_wavelengths": 0.384, "birefringence_at_589_nm": 0.749, "abbe_number": null, "onset_of_direct_absorption_at_1_per_μm_eV": 2.15, "onset_above_band_gap_eV": 0.34, "onset_of_direct_absorption_at_10_per_μm_eV": 2.54, "direct_absorption_at_589_nm_per_μm": 0.6, "efficiency_of_an_ideal_solar_cell_0.5_μm_thick_by_direct_absorption_percent": 16.4}, "structure": {"cell": {"a": 13.299, "b": 4.03, "c": 10.064, "beta": 91.69}, "sites": [["Mn", "2a", 0, 0, 0], ["Mn", "2c", 0, 0, 0.5], ["Sb", "4i", 0.2938, 0, 0.1849], ["Se", "4i", 0.072, 0, 0.7581], ["Se", "4i", 0.3626, 0, 0.9445], ["I", "4i", 0.3642, 0, 0.5745]], "relaxed_in": "r²SCAN+rVV10", "starting_structure": "a measured one from the Crystallography Open Database"}, "ground_state": {"method": "r²SCAN+rVV10", "program": "dft", "energy_above_hull_meV_per_atom": 0, "magnetic_order": "antiferromagnetic"}, "notes_on_the_results": {"notes": ["Every transition is moved up by 0.64 eV, which makes the least direct gap 1.90 eV, as in HSE06. The band gap in HSE06 is 1.81 eV, and without phonons nothing is absorbed between the two.", "The transition across r²SCAN+rVV10's least direct gap is forbidden or nearly so: its Kane energy 2|p|²/m is under 0.01 eV. The first transition at that point whose mean Kane energy is 1 eV or more lies 0.70 eV higher.", "Some polarisation reaches 1 per μm at 2.10 eV, and at 2.36 eV all of them do, a spread of 0.26 eV. The first polarisation lies at 15° from a and the last at 44° from c, 77° apart.", "Up to 9 eV, the mean ε₂, smoothed, has a peak of 15 at 3.5 eV.", "Light of 589 nm lies above the direct gap, so the index there is the real part of a complex one, which we haven't tested and which can change fast with the wavelength. The mean index rises by 0.6861 from 656 to 486 nm, for an Abbe number of 4.0, which doesn't count, since the crystal absorbs at or near those wavelengths.", "Sunlight (AM1.5G) offers 19.4 mA/cm² above the band gap of 1.81 eV, of which a film 500 nm thick on a mirror, with no reflection at its front, absorbs 11.9 by direct transitions. With only the radiative loss of a perfect absorber with that gap, a film's efficiency would be 16.4%.", "In a magnet one shift for all transitions is crude, and those within an ion's own shell, which colour many such crystals, are missing. Local fields would lower the index and the absorption most for light polarised perpendicular to its layers. In our tests on four layered semiconductors, that index less the one within the layers was 0.2 to 0.6 too high, so a large birefringence may be half the real one, and a small one many times too small or of the wrong sign. If p, d or f levels of Sb and I form a band edge, spin–orbit coupling mixes them, which can brighten a weak or forbidden transition, though not one that parity forbids, and can shrink the spread between polarisations.", "The remaining notes are on the crystal's structure and ground state.", "The ground state's band edges weren't searched for again with spin–orbit coupling, so its gap with that may be too wide."]}, "run_times": {"this_property": ["HSE06 single point with band energies (20 atoms, 12 k-points, bands at 8 k-points, spin-polarised): 2.2 min on 16 vCPUs (AMD EPYC).", "r²SCAN+rVV10 single point with independent-particle optics, 2 runs (20 atoms, 96 k-points, spin-polarised): 1.8 min (1 k-point for the optics, 51 empty bands) and 64 min (117 empty bands) on 16 vCPUs (AMD EPYC).", "Together these used 18 vCPU-hours."]}}